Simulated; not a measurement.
{"formula": "Cs2SrCd2O4", "space_group": "C2/m", "property": "spin–orbit splittings at the band edges", "method": {"name": "r²SCAN with spin–orbit coupling", "program": "dft", "known_error": "In our tests on 11 semiconductors with no atom heavier than tellurium, r²SCAN's split-off energies were typically 5% under the measured ones (in Carrier and Wei, arXiv:cond-mat/0403409), while its gaps are usually too narrow, and its spin splittings have had only one test against measurement (Sakano et al., arXiv:1205.3005)."}, "notes": ["The bands, and so the gap, were made self-consistent with spin–orbit coupling, with no atom moved.", "The crystal has an inversion, which with time reversal keeps every level twofold, so no band's spins are split.", "Coordinates of k are in the reciprocal axes of the conventional cell.", "The remaining notes are on the crystal's structure and ground state.", "The gap of an oxide of Zn, Cd, In or tetravalent Sn in r²SCAN is often half the real one."], "values": {"r²SCAN_gap_without_the_coupling_eV": 1.94, "r²SCAN_gap_with_the_coupling_eV": 1.94, "valence_top_at": "near k = (1, 0.28, −0.5)", "conduction_bottom_at": "Γ", "valence_spin_splitting_meV": 0, "valence_spin_splitting_coefficient_α_eV_Å": 0, "conduction_spin_splitting_meV": 0, "conduction_spin_splitting_coefficient_α_eV_Å": 0}, "structure": {"cell": {"a": 13.7, "b": 3.87, "c": 9.686, "beta": 131.66}, "sites": [["Cs", "4i", 0.1665, 0, 0.7686], ["Sr", "2a", 0, 0, 0], ["Cd", "4i", 0.3668, 0, 0.6347], ["O", "4i", 0.217, 0, 0.338], ["O", "4i", 0.4412, 0, 0.1097]], "relaxed_in": "r²SCAN", "starting_structure": "a guess, made by putting other elements into another crystal's structure, and relaxing or resizing it with learned potentials"}, "ground_state": {"method": "r²SCAN", "program": "dft", "energy_above_hull_meV_per_atom": 0, "magnetic_order": "none"}, "notes_on_the_results": {"notes": ["Without the coupling, neither edge is a threefold level that lies clear of the other bands, so no split-off energy is given."]}, "run_times": {"this_property": ["r²SCAN+SOC single point with band energies (9 atoms, 48 k-points, with a search for the band edges over many further k-points): 9 s on 16 vCPUs (AMD EPYC)."]}}